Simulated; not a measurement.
{"formula": "PtS2", "space_group": "P-3m1", "property": "relaxed structure and ground state", "method": {"name": "rev-vdW-DF2", "program": "VASP 6.6.1", "in_general": "The crystal is relaxed with density functional theory in VASP, a plane-wave PAW code, using rev-vdW-DF2, a nonlocal van der Waals functional, with spin. DFT starts from a learned potential's guess (PET-MAD or PET-OMat) where that lies near the starting structure, and from the starting structure too where the guess goes far. A few collinear magnetic orders are tried wherever a moment survives, and the relaxation keeps the starting symmetry unless such an order lowers it. All this is at 0 K, for perfectly ordered crystals, without zero-point energy, spin–orbit coupling or a Hubbard U. VASP gives the energies, forces and stresses, and our own optimiser moves the atoms and the cell, with the stress corrected for the finite cutoff."}, "structure": {"cell": {"a": 3.587, "c": 4.915}, "sites": [["Pt", "1a", 0, 0, 0], ["S", "2d", "1/3", "2/3", 0.2486]], "relaxed_in": "rev-vdW-DF2", "starting_structure": "a measured one from the Crystallography Open Database", "before_relaxation": {"space_group": "P-3m1", "cell": {"a": 3.537, "c": 5.019}, "sites": [["Pt", "1a", 0, 0, 0], ["S", "2d", "1/3", "2/3", 0.25]]}}, "values": {"volume_Å3_per_atom": 18.26, "density_g_per_cm3": 7.86, "formation_energy_eV_per_atom": -0.411, "band_gap_eV": 0.25, "least_direct_gap_eV": 0.67, "magnetic_order": "none"}, "measured": ["Measured at an unlisted temperature: a = 3.537 Å and c = 5.019 Å (Zeitschrift für Physikalische Chemie, Abteilung B: Chemie der Elementarprozesse, Aufbau der Materie 2, 349, 1929; COD 1541044). Cells that old were often given in kX units, and so may be 0.2% too short. The relaxed volume is 0.7% larger. In the measured cell, the relaxed fractional coordinates put every atom within 0.01 Å of its measured place."], "notes_on_the_results": {"notes": ["Relaxed PtS₂: space group P-3m1, 3 atoms in the primitive cell, 18.26 Å³ per atom, 7.86 g/cm³", "Neighbours: Pt has 6 S at 2.40 Å [PtS₆ octahedron, angles 84 to 96°]. S has 3 Pt at 2.40 Å. The shortest Pt–Pt distance is 3.59 Å.", "The strongest bonds, judged by their lengths, form layers, and the shortest contact between those is S–S at 3.22 Å.", "Formation energy: −0.411 eV per atom, from fcc Pt (space group Fm-3m) and orthorhombic S₈ (space group Fddd).", "Magnetism: no moments survive from a start with parallel spins.", "Band gap (rev-vdW-DF2): 0.25 eV, indirect, from Γ to a point near k = (0.01, 0.29, 0.28). The least direct gap is 0.67 eV, at a point near k = (0, 0.27, 0.27). Here k is in the reciprocal axes of the conventional cell."]}, "run_times": {"this_calculation": ["VASP, rev-vdW-DF2 single point, 2 runs (3 atoms): 18 s (100 k-points, spin-polarised, light settings) and 22 s (576 k-points) on 16 vCPUs (AMD EPYC).", "The learned potential PET-OMat, finite-difference Hessian to precondition DFT's relaxation, 3 runs (3 atoms): 9 to 10 s each on 4 vCPUs (AMD EPYC), summing to 29 s.", "VASP, rev-vdW-DF2 relaxation, 3 runs (3 atoms): from 37 s (240 k-points, 3 steps) to 52 s (450 k-points, 3 steps) on 16 vCPUs (AMD EPYC), summing to 2.4 min.", "VASP, rev-vdW-DF2 single point with band energies (3 atoms, 450 k-points, bands at 312 k-points): 41 s on 16 vCPUs (Intel Xeon).", "Together these used 61 vCPU-minutes."]}}